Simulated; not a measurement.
{"formula": "Ba2CdO2I2", "space_group": "C2/m", "property": "electric field gradients and quadrupole couplings", "method": {"name": "r²SCAN+rVV10", "program": "dft", "known_error": "In our tests on 74 crystals, 83 quadrupole couplings of various elements lay typically 10% from the measured ones, and within 25% four times in five, though small ones can be far off."}, "notes": ["The gradients are for atoms at rest. Vzz is the tensor's principal value of largest size. A coupling is the size of eQVzz/h, for the isotope's tabulated quadrupole moment Q (Stone, IAEA, INDC(NDS)-0833, 2021).", "Spin–orbit coupling is left out, which can move the gradients at and beside I. In our tests it moved some heavy elements' by next to nothing, and Bi's in Bi₂Se₃ by over half.", "The remaining notes are on the crystal's structure and ground state.", "The gap in r²SCAN+rVV10 is typically 20 to 30% too narrow, by our tests.", "With spin–orbit coupling a gap in r²SCAN+rVV10 is usually too narrow, so it needn't be nearer the real one than the gap without."], "caution": "Some of these results are doubtful; see the notes after them.", "structure": {"cell": {"a": 12.687, "b": 4.35, "c": 8.545, "beta": 123.1}, "sites": [["Ba", "4i", 0.2002, 0, 0.7778], ["Cd", "2a", 0, 0, 0], ["O", "4i", 0.1809, 0, 0.0645], ["I", "4i", 0.4295, 0, 0.6571]], "relaxed_in": "r²SCAN+rVV10", "starting_structure": "a guess, made by putting other elements into another crystal's structure, and relaxing or resizing it with learned potentials"}, "values": {"sites": {"Ba": {"Vzz_1e21_V_per_m2": 10.4, "asymmetry": 0.77, "isotope": "137Ba", "quadrupole_coupling_size_MHz": 59.2, "highest_NQR_line_MHz": 32.4}, "Cd": {"Vzz_1e21_V_per_m2": -33.1, "asymmetry": 0.08}, "O": {"Vzz_1e21_V_per_m2": 8.3, "asymmetry": 0.0, "isotope": "17O", "quadrupole_coupling_size_MHz": 5.14, "highest_NQR_line_MHz": 1.54}, "I": {"Vzz_1e21_V_per_m2": 6.45, "asymmetry": 0.96, "Vzz_axis": "at 41° to its shortest bond (to Cd)", "isotope": "127I", "quadrupole_coupling_size_MHz": 107, "highest_NQR_line_MHz": 28.6}}}, "ground_state": {"method": "r²SCAN+rVV10", "program": "dft", "energy_above_hull_meV_per_atom": 0, "magnetic_order": "none"}, "notes_on_the_results": {"notes": ["By Löwdin's projections, I's p orbital along the axis of Vzz holds 1.80 electrons, and the two across it 1.81 each on average. These counts move charge from anions to cations, so they compare only between sites with like neighbours, and to about 0.03 electron. In our tests an imbalance of under 0.2 electron followed the gradient poorly.", "Where the asymmetry is near 1, Vzz's sign and axis say little."]}, "run_times": {"this_property": ["r²SCAN+rVV10 single point with electric field gradients (7 atoms, 200 k-points): 20 s on 4 vCPUs (Intel Xeon).", "r²SCAN+rVV10 single point (7 atoms, 200 k-points): 26 s on 4 vCPUs (Intel Xeon).", "Together these used 3.1 vCPU-minutes."]}}